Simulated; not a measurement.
{"formula": "BiSc6O12", "space_group": "R-3", "property": "phonon spectrum", "method": {"name": "harmonic phonons by finite displacements in r²SCAN", "program": "The DFT code for the forces and phonopy 4.13 for the interpolation, with our own scripts for the force constants and sums", "known_error": "In our tests on crystals that r²SCAN makes magnetic metals, the highest optical frequency at Γ, without any longitudinal shift, was typically 4% from the measured one and at worst 19% (12 crystals), but it gave a stable ferromagnet (hcp Co) a large imaginary mode in two programs."}, "notes": ["The force constants are from frozen waves at 4 distinct wavevectors, on a superlattice that is at least 12 Å across.", "The electrons are smeared by 0.15 eV, which weakens any anomaly that comes from the Fermi surface.", "The sums over the modes are given whether or not the crystal survives to each temperature, and leave out anharmonicity, thermal expansion, the electrons' part and the spins' part.", "The k-points can move a metal's low modes far: in our tests a denser mesh raised one by half in one metal, and made a large imaginary one real in another.", "The spectrum is that of this magnetic state, and weak moments that the real metal lacks could hide an instability.", "An instability that the Fermi surface causes between the calculated wavevectors could be missed, as could a weak one to a uniform strain.", "The Debye temperature is that of a Debye spectrum with the same mean frequency, and can lie far from the usual one, which rests on the sound waves.", "The dispersion's lines are in the reciprocal axes of the conventional cell, and run from Γ up to the wave that doubles the primitive cell. A point with * is interpolated, which is least sure for the lowest branches, and can make a real mode imaginary.", "Wavevectors q are in the reciprocal axes of the conventional cell. After ≡ comes the shortest equivalent one.", "The vibrations are calculated without spin–orbit coupling, which can shift them with such heavy atoms.", "The remaining notes are on the crystal's structure and ground state.", "r²SCAN can give a metal moments that are too large, or that the real one lacks, and can choose the wrong order."], "caution": "Some of these results are doubtful; see the notes after them.", "values": {"has_imaginary_modes": false, "highest_frequency_cm-1": 661, "optical_frequencies_at_gamma_cm-1": [126, 126, 133, 146, 152, 152, 168, 168, 170, 200, 220, 220, 223, 223, 243, 252, 268, 268, 285, 285, 287, 287, 293, 320, 332, 332, 342, 350, 350, 354, 379, 379, 390, 390, 416, 421, 421, 421, 433, 433, 434, 455, 504, 515, 523, 523, 539, 539, 589, 610, 610, 620, 620, 659], "frequencies_at_zone_boundary_cm-1": {"q = (0, 1/2, 1) ≡ (1/2, 1/2, 0)": [55, 75, 96, 107, 115, 148, 150, 155, 159, 162, 176, 199, 207, 213, 227, 228, 230, 234, 248, 255, 259, 265, 281, 286, 292, 301, 315, 315, 322, 330, 332, 339, 347, 358, 365, 386, 393, 403, 409, 423, 426, 446, 460, 463, 469, 494, 509, 526, 531, 543, 553, 564, 571, 609, 624, 625, 655], "q = (0, 0, 3/2) ≡ (0, 1, 1/2)": [66, 78, 78, 102, 113, 133, 133, 163, 163, 183, 183, 199, 199, 211, 223, 223, 236, 236, 240, 250, 261, 261, 273, 281, 281, 296, 313, 315, 318, 318, 335, 335, 352, 352, 373, 382, 399, 399, 428, 428, 445, 447, 452, 452, 501, 507, 511, 511, 546, 546, 549, 553, 605, 605, 611, 611, 649], "q = (1/2, 0, 1/2)": [84, 88, 96, 107, 122, 130, 130, 149, 153, 161, 181, 186, 202, 206, 212, 224, 232, 238, 243, 266, 272, 276, 282, 289, 293, 303, 313, 321, 334, 334, 335, 356, 359, 366, 373, 385, 388, 405, 411, 417, 423, 424, 451, 467, 471, 474, 490, 522, 533, 555, 564, 565, 585, 592, 617, 639, 659]}, "dispersion_cm-1": {"(ζ, 0, 0)": {"ζ = 0": [0, 0, 0, 126, 126, 133, 146, 152, 152, 168, 168, 170, 200, 220, 220, 223, 223, 243, 252, 268, 268, 285, 285, 287, 287, 293, 320, 332, 332, 342, 350, 350, 354, 379, 379, 390, 390, 416, 421, 421, 421, 433, 433, 434, 455, 504, 515, 523, 523, 539, 539, 589, 610, 610, 620, 620, 659], "ζ = 3/4*": [68, 84, 94, 107, 120, 127, 134, 147, 163, 172, 181, 194, 209, 210, 223, 228, 233, 242, 247, 255, 260, 269, 282, 292, 296, 302, 305, 311, 319, 324, 334, 334, 351, 363, 364, 378, 399, 408, 409, 426, 429, 443, 450, 460, 467, 499, 515, 524, 530, 538, 549, 559, 588, 603, 622, 628, 656], "ζ = 3/2": [55, 75, 96, 107, 115, 148, 150, 155, 159, 162, 176, 199, 207, 213, 227, 228, 230, 234, 248, 255, 259, 265, 281, 286, 292, 301, 315, 315, 322, 330, 332, 339, 347, 358, 365, 386, 393, 403, 409, 423, 426, 446, 460, 463, 469, 494, 509, 526, 531, 543, 553, 564, 571, 609, 624, 625, 655]}, "(ζ, ζ, 0)": {"ζ = 0": [0, 0, 0, 126, 126, 133, 146, 152, 152, 168, 168, 170, 200, 220, 220, 223, 223, 243, 252, 268, 268, 285, 285, 287, 287, 293, 320, 332, 332, 342, 350, 350, 354, 379, 379, 390, 390, 416, 421, 421, 421, 433, 433, 434, 455, 504, 515, 523, 523, 539, 539, 589, 610, 610, 620, 620, 659], "ζ = 1/3*": [49, 78, 85, 104, 124, 137, 144, 151, 160, 169, 180, 188, 206, 215, 220, 222, 231, 237, 245, 250, 266, 267, 284, 293, 297, 305, 309, 316, 319, 335, 335, 346, 354, 362, 372, 382, 399, 400, 410, 422, 427, 443, 450, 460, 468, 485, 511, 527, 529, 540, 556, 565, 585, 609, 620, 629, 656], "ζ = 1/2": [55, 75, 96, 107, 115, 148, 150, 155, 159, 162, 176, 199, 207, 213, 227, 228, 230, 234, 248, 255, 259, 265, 281, 286, 292, 301, 315, 315, 322, 330, 332, 339, 347, 358, 365, 386, 393, 403, 409, 423, 426, 446, 460, 463, 469, 494, 509, 526, 531, 543, 553, 564, 571, 609, 624, 625, 655]}, "(0, 0, ζ)": {"ζ = 0": [0, 0, 0, 126, 126, 133, 146, 152, 152, 168, 168, 170, 200, 220, 220, 223, 223, 243, 252, 268, 268, 285, 285, 287, 287, 293, 320, 332, 332, 342, 350, 350, 354, 379, 379, 390, 390, 416, 421, 421, 421, 433, 433, 434, 455, 504, 515, 523, 523, 539, 539, 589, 610, 610, 620, 620, 659], "ζ = 3/4*": [89, 89, 94, 118, 122, 122, 130, 157, 157, 171, 171, 196, 196, 201, 222, 231, 231, 234, 260, 260, 272, 277, 277, 299, 299, 302, 316, 316, 316, 333, 336, 336, 356, 356, 356, 379, 398, 398, 407, 417, 417, 447, 447, 458, 474, 496, 514, 514, 539, 543, 543, 562, 585, 585, 631, 631, 659], "ζ = 3/2": [66, 78, 78, 102, 113, 133, 133, 163, 163, 183, 183, 199, 199, 211, 223, 223, 236, 236, 240, 250, 261, 261, 273, 281, 281, 296, 313, 315, 318, 318, 335, 335, 352, 352, 373, 382, 399, 399, 428, 428, 445, 447, 452, 452, 501, 507, 511, 511, 546, 546, 549, 553, 605, 605, 611, 611, 649]}}, "density_of_states": {"bin_width_cm-1": 40, "percent_of_modes": [0, 3, 5, 7, 7, 10, 8, 10, 9, 7, 8, 6, 3, 7, 4, 5, 2]}, "mean_frequency_cm-1": 337, "mean_frequency_by_element_cm-1": {"Bi": 151, "Sc": 239, "O": 402}, "debye_temperature_of_the_mean_frequency_K": 647, "widest_gap_cm-1": 10, "branch_groups": [{"branches": 56, "range_cm-1": [0, 639], "kinetic_energy_percent": {"O": 63, "Sc": 32}}, {"branches": 1, "range_cm-1": [649, 661], "kinetic_energy_percent": {"O": 99}}], "zero_point_energy_meV_per_atom": 62.7, "vibrational_free_energy_meV_per_atom": {"50 K": 63, "100 K": 61, "200 K": 53, "298 K": 37, "600 K": -49, "1000 K": -219}, "vibrational_entropy_J_per_K_mol_atoms": {"50 K": 1.0, "100 K": 4.1, "200 K": 12.0, "298 K": 19.1, "600 K": 34.4, "1000 K": 46.6}, "isochoric_heat_capacity_J_per_K_mol_atoms": {"50 K": 2.3, "100 K": 7.4, "200 K": 15.6, "298 K": 19.7, "600 K": 23.4, "1000 K": 24.4}, "isochoric_specific_heat_at_298_K_J_per_g_K": 0.557, "mean_on_site_force_constant_N_per_m": {"Bi": 406, "Sc": 175, "O": 173}, "rms_displacement_along_one_axis_at_298_K_Å": {"Bi": 0.06, "Sc": 0.078, "O": 0.09}, "rms_displacement_along_one_axis_at_0_K_Å": {"Bi": 0.027, "Sc": 0.044, "O": 0.058}, "rms_displacement_by_axis_at_298_K_Å": {"Bi": {"c": 0.062, "perpendicular to c": 0.059}, "Sc": {"c": 0.076, "perpendicular to c": 0.08}, "O": {"c": 0.084, "perpendicular to c": 0.092}}}, "structure": {"cell": {"a": 9.409, "c": 8.756}, "sites": [["Bi", "3a", 0, 0, 0], ["Sc", "18f", 0.0328, 0.2478, 0.642], ["O", "18f", 0.0246, 0.202, 0.8799], ["O", "18f", 0.0253, 0.2124, 0.3925]], "relaxed_in": "r²SCAN", "starting_structure": "a calculated one from the Alexandria database"}, "ground_state": {"method": "r²SCAN", "program": "dft", "energy_above_hull_meV_per_atom": 73, "magnetic_order": "ferromagnetic", "kind_of_order_is_decided_in_this_method": false}, "notes_on_the_results": {"notes": ["The zone's boundary is listed only where a wave doubles the cell. The softest mode there has 58% of its kinetic energy on Sc and 42% on O. O moves furthest.", "It's calculated as a metal, without LO–TO splitting, so if the real crystal has a gap, the top of each band of modes may be too low.", "The forces are those of its calculated ferromagnetic order at 0 K.", "The remaining notes are on the crystal's structure and ground state.", "The magnetic order is undecided, since the lowest states are too close to rank with confidence.", "The ground state's Fermi level lies about 0.2 eV below a gap of about 2.8 eV, with 1 hole between them for every 19 atoms. The crystal's carriers and moments are those of holes in its anions' p bands. A functional without exact exchange spreads such holes too far, and so can a hybrid on the same symmetric structure. A real crystal would probably trap them, on single anions or in bonds between two, and not be a magnetic metal."]}, "run_times": {"this_property": ["r²SCAN single point, 91 runs (spin-polarised): from 39 s (19 atoms, 8×8×8 k-mesh) to 9.9 min (38 atoms, 256 k-points) on 16 vCPUs, summing to 6.7 h.", "phonopy, phonon spectrum and thermal properties from given force constants (19 atoms): 2 s on 4 vCPUs (AMD EPYC).", "phonopy, phonon density of states from given force constants (19 atoms): 1 s on 4 vCPUs (AMD EPYC).", "phonopy, phonon dispersion from given force constants (19 atoms): 1 s on 4 vCPUs (AMD EPYC).", "Together these used 108 vCPU-hours."]}}